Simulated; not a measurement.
{"formula": "Y3NbPd12", "space_group": "P4/mmm", "property": "electric field gradients and quadrupole couplings", "method": {"name": "r²SCAN", "program": "our DFT code", "known_error": "In our tests on 74 crystals, 83 quadrupole couplings of various elements lay typically 10% from the measured ones, and within 25% four times in five, though small ones can be far off."}, "notes": ["The gradients are for atoms at rest. Vzz is the tensor's principal value of largest size. A coupling is the size of eQVzz/h, for the isotope's tabulated quadrupole moment Q (Stone, IAEA, INDC(NDS)-0833, 2021). A site's number counts its element's sites in the structure's order."], "caution": "Some of these results are doubtful; see the notes after them.", "structure": {"cell": {"a": 4.048, "c": 16.255}, "sites": [["Y", "1a", 0, 0, 0], ["Y", "2g", 0, 0, 0.2514], ["Nb", "1b", 0, 0, 0.5], ["Pd", "1c", 0.5, 0.5, 0], ["Pd", "1d", 0.5, 0.5, 0.5], ["Pd", "2h", 0.5, 0.5, 0.2576], ["Pd", "4i", 0, 0.5, 0.128], ["Pd", "4i", 0, 0.5, 0.386]], "relaxed_in": "r²SCAN", "starting_structure": "a calculated one from the Alexandria database"}, "values": {"sites": {"Y1": {"Vzz_1e21_V_per_m2": -0.04}, "Y2": {"Vzz_1e21_V_per_m2": 0.37, "asymmetry": 0.0}, "Nb": {"Vzz_1e21_V_per_m2": -2.27, "asymmetry": 0.0, "Vzz_axis": "along c", "isotope": "93Nb", "quadrupole_coupling_size_MHz": 17.6, "highest_NQR_line_MHz": 2.93}, "Pd1": {"Vzz_1e21_V_per_m2": -12.0, "asymmetry": 0.0, "isotope": "105Pd", "quadrupole_coupling_size_MHz": 192, "highest_NQR_line_MHz": 57.6}, "Pd2": {"Vzz_1e21_V_per_m2": -8.68, "asymmetry": 0.0, "isotope": "105Pd", "quadrupole_coupling_size_MHz": 139, "highest_NQR_line_MHz": 41.6}, "Pd3": {"Vzz_1e21_V_per_m2": -10.2, "asymmetry": 0.0, "isotope": "105Pd", "quadrupole_coupling_size_MHz": 162, "highest_NQR_line_MHz": 48.6}, "Pd4": {"Vzz_1e21_V_per_m2": -11.0, "asymmetry": 0.09, "isotope": "105Pd", "quadrupole_coupling_size_MHz": 176, "highest_NQR_line_MHz": 52.6}, "Pd5": {"Vzz_1e21_V_per_m2": -8.53, "asymmetry": 0.23, "isotope": "105Pd", "quadrupole_coupling_size_MHz": 136, "highest_NQR_line_MHz": 40.4}}}, "ground_state": {"method": "r²SCAN", "program": "our DFT code", "energy_above_hull_meV_per_atom": 0, "magnetic_order": "none"}, "notes_on_the_results": {"notes": ["By Löwdin's projections, Nb's d orbitals hold 4.01 electrons, and dxy + dx²−y² − (dxz + dyz)/2 − dz² is −0.09, with z along the axis of Vzz. These counts move charge from anions to cations, so they compare only between sites with like neighbours, and to about 0.03 electron. A positive imbalance makes Vzz more positive, but uneven p orbitals, which aren't counted, often outweigh it.", "The gradient at Pd1, Pd2, Pd3, Pd4 and Pd5 is what is left of large parts that cancel. In our repeats of gradients over 0.3 × 10²¹ V/m² that passed our other checks, our DFT code's and VASP's sizes differed by over a quarter at 3 of 36 sites of Pd and 12 of 55 of Pt.", "At Y1, Y2, Pd1, Pd2, Pd3, Pd4 and Pd5, a coarser mesh of k-points may change the gradient by up to a quarter, or by 0.04 × 10²¹ V/m² where it is small.", "At Y1 the asymmetry comes out as 0.00. Only Vzz is given as a value, and it shows only that the gradient is near zero, since in a metal so small a one may be mostly the k-mesh's noise."]}, "run_times": {"this_property": ["Our DFT code, r²SCAN single point with electric field gradients (16 atoms, 726 k-points): 11 s on 16 vCPUs (AMD EPYC).", "Our DFT code, r²SCAN single point with electric field gradients (16 atoms, 324 k-points): 50 s on 4 vCPUs (Intel Xeon).", "Our DFT code, r²SCAN single point (16 atoms, 768 k-points): 19 s on 16 vCPUs (AMD EPYC).", "Together these used 11 vCPU-minutes."]}}